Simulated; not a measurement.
{"formula": "Ca3GeO", "space_group": "Pnma", "property": "surface energy and band edges", "of": {"face": "(1 0 0)", "termination": "Ca, with CaGeO at 1.56 Å beneath it as cut"}, "method": {"name": "r²SCAN on a slab, with HSE06 for the band edges that are marked so", "program": "dft", "known_error": "In our tests on ten faces, ionisation energies were on average 0.4 eV off in HSE06 and 0.8 in r²SCAN, and up to 1.1 and 1.7 too low (MgO), and seven faces' affinities 0.3 and 0.4 eV off on average, and up to 0.9 and 1.2; the surface energy is untested."}, "notes": ["The band edges are the crystal's own, and leave out the face's states in the gap.", "The cut parts a slightly buckled plane of atoms, and a face that ends in the whole plane can have very different values.", "The cut breaks 12.7 Ca–Ge (3.28 to 3.39 Å) and 6.4 Ca–O (2.37 Å) bonds per nm², besides 6.4 Ca–Ge (3.58 Å) contacts, for the two new faces together.", "The slab is bare and stoichiometric. A learned potential (PET-OMat) chose its cut and starting positions, from which r²SCAN relaxed it, with its middle held. A reconstruction may have been missed."], "caution": "Some of these results are doubtful; see the notes after them.", "values": {"surface_energy_J_per_m2": 0.85, "ionisation_energy_eV": 1.75, "electron_affinity_eV": 1.32, "ionisation_energy_hse06_eV": 1.83, "electron_affinity_hse06_eV": 1.15, "gap_at_face_eV": 0.13, "empty_surface_states_below_conduction_bottom_eV": 0.3, "tensile_surface_stress_averaged_over_directions_N_per_m": 0.7, "outer_atoms_move_out_from_slab_middle_A": {"Ca": -0.34}}, "structure": {"cell": {"a": 6.649, "b": 9.413, "c": 6.669}, "sites": [["Ca", "4c", 0.002, 0.25, 0.0384], ["Ca", "8d", 0.2353, 0.0195, 0.7352], ["Ge", "4c", 0.4934, 0.25, -0.0011], ["O", "4a", 0, 0, 0]], "relaxed_in": "r²SCAN", "starting_structure": "a measured one from the Crystallography Open Database", "slab": {"atoms": 60, "thickness_A": 19.9, "surface_cell": {"a": 6.67, "b": 9.41, "gamma": 90.0}}}, "ground_state": {"method": "r²SCAN", "program": "dft", "energy_above_hull_meV_per_atom": 0, "magnetic_order": "none"}, "notes_on_the_results": {"notes": ["The ionisation energy lies outside the usual range, so it may be wrong.", "The surface stress isn't converged with thickness: a thinner slab gives 0.5 N/m.", "The remaining notes are on the crystal's structure and ground state.", "In r²SCAN, a gap as narrow as this crystal's is often half the real one, or less."]}, "run_times": {"this_property": ["The learned potential PET-OMat, screening and relaxations of candidate slabs, 4 runs (at most 128 atoms): from 58 s (1 face) to 6.6 min (12 faces) on 16 vCPUs, summing to 11 min.", "r²SCAN relaxation in a fixed cell, 6 runs (cell with vacuum): from 4.1 min (40 atoms, 12 k-points, 7 steps) to 22 min (120 atoms, 6 k-points, 6 steps) on 16 vCPUs (AMD EPYC), summing to 57 min.", "r²SCAN single point, 10 runs: from 28 s (20 atoms, 567 k-points) to 7.9 min (60 atoms, 81 k-points, cell with vacuum) on 16 vCPUs (AMD EPYC), summing to 25 min.", "r²SCAN single point, 6 runs: from 26 s (20 atoms, 90 k-points) to 90 s (40 atoms, 6 k-points, cell with vacuum) on 4 vCPUs (AMD EPYC), summing to 5.4 min.", "r²SCAN single point with band energies, 3 runs (bands at 14 k-points, cell with vacuum): from 3.9 min (60 atoms, 15 k-points) to 13 min (120 atoms, 9 k-points) on 16 vCPUs (AMD EPYC), summing to 22 min.", "r²SCAN single point with band energies, 2 runs (20 atoms, bands at 1 k-point): 12 s (32 k-points) and 13 s (54 k-points) on 4 vCPUs (AMD EPYC).", "HSE06 single point, 3 runs: from 2.0 min (20 atoms, 32 k-points) to 12 min (40 atoms, 6 k-points, cell with vacuum) on 16 vCPUs (AMD EPYC), summing to 25 min.", "HSE06 single point (80 atoms, 4 k-points, cell with vacuum): 51 min on 32 vCPUs (AMD EPYC).", "Together these used 65 vCPU-hours.", "These runs were for 4 cuts of its faces together."]}}